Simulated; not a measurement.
{"title": "On MnCl₂(10-14), one Mn atom takes 1 C₂H₅ in exchange for the surface's halide", "sort": "ligand exchange", "process": "A model of a step in thermal atomic layer etching. Materials and reagents are varied systematically, so this pair needn't be a known or workable etch.", "surface": "MnCl₂(10-14). The reacting atom is one of the top Mn atoms, chosen for its low coordination. It starts with 5 Cl as neighbours, of which no Cl is terminal.", "notation": "Each energy is that of its equation's right side less the left, so it's negative where energy is released. What isn't in square brackets is a gas.", "series": [{"series": "On chlorides, heavier halides and chlorinated surfaces, a metal atom takes 1 C₂H₅ in exchange for the surface's halide", "what_changes": "the surface", "here": "MnCl₂(10-14)"}, {"series": "On the (10-14) face of a dichloride of the CdCl₂ type, a metal atom takes 1 C₂H₅ in exchange for the surface's halide", "what_changes": "the compound", "here": "MnCl₂"}, {"series": "On MnCl₂(10-14), one Mn atom takes 1 of an anionic ligand in exchange for the surface's halide", "what_changes": "the ligand", "here": "C₂H₅"}, {"series": "On MnCl₂(10-14), one Mn atom takes one C₂H₅ after another", "what_changes": "their number", "here": 1}], "method": {"slab": "The slab was cut from the crystal, at r²SCAN+rVV10's lattice, as a stoichiometric and nonpolar one whose ending the learned potential PET-MAD chose. Both its sides were relaxed in r²SCAN+rVV10 before its lowest atoms were held. Its ions start in high spin, all parallel. The searches for lower electronic states keep that order, and no Hubbard U is used. For this record DFT relaxed all but the 18 held atoms of the slab's 72 (Mn₂₄Cl₄₈), in a periodic cell of 13.15 by 13.15 Å at 66° (1.58 nm²) that is 27.5 Å high.", "dft": "Plane-wave PAW DFT in our DFT code, with a cutoff of 570 eV (around which the plane waves fade out), the Γ point alone, Gaussian smearing of 0.02 eV and a dipole correction. Each gas is one molecule in a box, at the same cutoff. Structures were converged on r²SCAN+rVV10's own forces, to 0.03 eV/Å unless a doubt says otherwise, by our optimiser, in which a learned potential only chooses the next point. Each energy is then a single point with a search for lower electronic states, magnetic ones included. The values in HSE06-D3(BJ), rev-vdW-DF2, RPBE and ωB97M-V are such single points on r²SCAN+rVV10's structures, and not those methods' own minima or saddles. RPBE has no dispersion term, so can put a state that dispersion binds, as it does a large adsorbed molecule, far too high.", "search": "Each changed surface was searched with the potential PET-MAD-S 1.6, learned from r²SCAN without spin, with D3(BJ) added, in 144 to 480 relaxations from random starts, short hot dynamics, ligands placed anew and hops of anions. That potential was shown Mg in place of Mn. The lowest forms were then annealed and ranked again by a second learned potential, for further starts. Only forms in which every ligand is whole and bonded to the reacting atom, and no other metal atom has moved by over 1.6 Å, were counted. Those counts include a deeper search, from new starts and with more moves of anions, for the surface without its Mn atom and 2 Cl. The vacancy was also searched without the limit on moves, which gained 0.1 eV at most. Molecules' shapes and spins were searched with the learned potential OrbMol-v2. DFT relaxed the lowest one or few of each, and its own lowest is given. A lower form may exist.", "crystal": "The bulk crystal is MnCl₂ in the space group R-3m, relaxed in r²SCAN+rVV10, with a 7×7×7 mesh of k-points. It starts as a ferromagnet, and its largest moment in μB ends at 4.6 in HSE06-D3(BJ), 4.6 in RPBE, 4.5 in rev-vdW-DF2, 4.6 in r²SCAN+rVV10 and 4.6 in ωB97M-V."}, "known_errors": ["This sort missed our check against the temperatures at which chlorosilanes and TiCl₄ begin to etch fluoride powders, which tests only an order. Over 17 cases, the energy of an atom's whole removal from one flat face in r²SCAN+rVV10 put 28 of 38 like pairs (74%) in the measured order, where the mark was 75% and chance gives 50%. Those cases rest on seven slabs, and no other ligand or sort of surface was tested.", "A search with twice the effort and another seed led DFT to a form of one of the changed surfaces over 0.1 eV lower in 11 of 46 repeated cases (by up to 1.33 eV). Those repeats were made without any deeper search. On halides, slabs with 1.5 to 2.1 times the atoms changed 12 cases' energies by 0.076 eV on average (2.1% of their mean size), and by at most 0.22. VASP, on the same structures and where it found the same total moments, changed 26 cases' energies by 0.035 eV on average (1.3% of their mean size), and by at most 0.18. A finer k-mesh changed 24 cases' energies by 0.007 eV on average (0.2% of their mean size), and by at most 0.08.", "With two or more ligands on the atom, one search alone can miss a far lower form. ", "Molecules and crystals passed our check of the changes between like cases, against measured or tabulated enthalpies, which include the vibrations that these energies lack. r²SCAN+rVV10's mean errors, with their shares of the enthalpies' mean size, were 0.17 eV (5%) for 19 sublimations of halides, 0.10 eV (9%) for 13 gaseous dimers and adducts, 0.31 eV (33%) for 9 gas reactions that each exchange two to four F for Cl (half of it from InF₃ alone) and 0.33 eV (35%) for 4 reactions that form gaseous acetylacetonates. In the first two groups its values mostly lie above the enthalpies. On r²SCAN+rVV10's structures the four shares were 4, 8, 50 and 52% in HSE06-D3(BJ); 11, 10, 39 and 46% in rev-vdW-DF2; 43, 42, 41 and 53% in RPBE; 4, 5, 35 and 24% in ωB97M-V.", "Energies are electronic ones, extrapolated to no smearing, with no zero-point, thermal or entropy terms and no spin–orbit coupling. They hold for this slab and coverage, and the slab's size wasn't varied for this case.", "These are differences between minima. No barrier was calculated, nor any decomposition of the ligands, and each gas is the one written molecule, though some would condense or form larger ones."], "values": [{"quantity": "energy to take up the last ligand from its acid", "definition": "[the starting surface] + C₂H₆ → [the surface with 1 C₂H₅ on its Mn atom and 1 Cl fewer] + HCl", "eV": {"r²SCAN+rVV10": 2.74, "HSE06-D3(BJ)": 2.71, "rev-vdW-DF2": 2.58, "RPBE": 2.72, "ωB97M-V": 2.7}, "agreement": "The 4 methods with dispersion agree on the sign, and span 0.16 eV, or 6% of r²SCAN+rVV10's value. RPBE, without dispersion, has the same sign as r²SCAN+rVV10."}, {"quantity": "energy for the atom to leave with its ligands", "definition": "[the surface with 1 C₂H₅ on its Mn atom and 1 Cl fewer] → [the surface without its Mn atom and 2 Cl] + MnCl(C₂H₅)", "eV": {"r²SCAN+rVV10": 2.28, "HSE06-D3(BJ)": 2.47, "rev-vdW-DF2": 1.84, "RPBE": 0.47, "ωB97M-V": 2.59}, "agreement": "The 4 methods with dispersion agree on the sign, and span 0.75 eV, or 33% of r²SCAN+rVV10's value. RPBE, without dispersion, has the same sign as r²SCAN+rVV10."}, {"quantity": "energy for the atom to leave as its plain halide", "definition": "[the starting surface] → [the surface without its Mn atom and 2 Cl] + MnCl₂", "eV": {"r²SCAN+rVV10": 2.81, "HSE06-D3(BJ)": 3.01, "rev-vdW-DF2": 2.31, "RPBE": 1.07, "ωB97M-V": 3.09}, "agreement": "The 4 methods with dispersion agree on the sign, and span 0.78 eV, or 28% of r²SCAN+rVV10's value. RPBE, without dispersion, has the same sign as r²SCAN+rVV10."}, {"quantity": "energy of the whole removal from this site", "definition": "[the starting surface] + C₂H₆ → [the surface without its Mn atom and 2 Cl] + MnCl(C₂H₅) + HCl", "eV": {"r²SCAN+rVV10": 5.02, "HSE06-D3(BJ)": 5.18, "rev-vdW-DF2": 4.43, "RPBE": 3.19, "ωB97M-V": 5.29}, "agreement": "The 4 methods with dispersion agree on the sign, and span 0.86 eV, or 17% of r²SCAN+rVV10's value. RPBE, without dispersion, has the same sign as r²SCAN+rVV10."}, {"quantity": "energy of the whole removal from the bulk crystal", "definition": "[one Mn atom's share of the bulk crystal] + C₂H₆ → MnCl(C₂H₅) + HCl", "eV": {"r²SCAN+rVV10": 4.5, "HSE06-D3(BJ)": 4.58, "rev-vdW-DF2": 4.01, "RPBE": 2.98, "ωB97M-V": 4.67}, "agreement": "The 4 methods with dispersion agree on the sign, and span 0.66 eV, or 15% of r²SCAN+rVV10's value. RPBE, without dispersion, has the same sign as r²SCAN+rVV10."}], "states": {"about": "All of these are r²SCAN+rVV10's, unless a key names another method. An atom's number is its place in the cell, and a bonded neighbour is any atom within about 1.3 times the sum of the covalent radii. Atoms' moments are Hirshfeld's. A slab's gap and edges are those of the whole thin slab at its k-points, surface states and underside included, so they aren't the material's own. Where a molecule has no bound empty level, its LUMO is a state of its box. The dipole is the whole cell's, and is positive where its positive end is on top. Numbers differ from state to state. Positions are those of the reacting atom, its ligands and their bonded neighbours, or of the atoms around a vacancy, with the vacuum along +z.", "each": [{"state": "the starting surface", "formula": "Mn₂₄Cl₄₈", "bonded_neighbours_Å": {"Mn10": "Cl62 2.41, Cl61 2.41, Cl28 2.46, Cl59 2.59, Cl60 2.59"}, "bonds_that_tie_it_to_the_surface_Å": {"Mn10": [2.41, 2.41, 2.46, 2.59, 2.59]}, "bader_charges_e": {"Mn10": 1.41}, "moments_muB": {"cell": 120.0, "Mn10": 4.63, "sizes on the other Mn": "4.61 to 4.63"}, "gap_eV": {"r²SCAN+rVV10": 2.5, "HSE06-D3(BJ)": 4.2}, "band_edges_from_the_vacuum_eV": {"r²SCAN+rVV10": {"highest_filled": -6.2, "lowest_empty": -3.71}, "HSE06-D3(BJ)": {"highest_filled": -7.09, "lowest_empty": -2.89}}, "dipole_e_Å": 0.0, "positions_Å": "Mn10 12.88 0.41 13.81; Cl28 13.06 0.14 11.37; Cl59 15.41 -0.12 13.95; Cl60 12.34 -2.12 13.95; Cl61 13.61 2.65 14.31; Cl62 10.54 0.65 14.31"}, {"state": "the surface with 1 C₂H₅ on its Mn atom and 1 Cl fewer", "formula": "Mn₂₄C₂H₅Cl₄₇", "other_starts_relaxed_by_dft_lie_higher_by_eV": [0.0, 0.04], "bonded_neighbours_Å": {"Mn10": "C72 2.25, Cl61 2.43, Cl28 2.46, Cl59 2.54"}, "bonds_that_tie_it_to_the_surface_Å": {"Mn10": [2.43, 2.46, 2.54]}, "ligands'_bonds_to_metal_atoms_Å": ["C₂H₅: C72–Mn10 2.25, C72–Mn22 2.25"], "rise_from_its_starting_place_Å": -0.03, "bader_charges_e": {"Mn10": 1.37, "C72": -0.56, "sum over the ligands": -0.56}, "moments_muB": {"cell": 120.0, "Mn10": 4.63, "sizes on the other Mn": "4.60 to 4.64"}, "gap_eV": {"r²SCAN+rVV10": 1.82, "HSE06-D3(BJ)": 3.35}, "band_edges_from_the_vacuum_eV": {"r²SCAN+rVV10": {"highest_filled": -5.4, "lowest_empty": -3.57}, "HSE06-D3(BJ)": {"highest_filled": -6.12, "lowest_empty": -2.77}}, "dipole_e_Å": 0.11, "positions_Å": "Mn10 13.04 0.63 13.78; Mn22 15.70 2.36 13.78; Cl28 13.09 0.14 11.37; Cl59 15.44 -0.16 13.99; Cl61 10.68 0.67 14.35; C72 13.54 2.77 14.26; C73 13.40 2.98 15.78; H74 13.93 3.69 13.80; H75 12.53 2.79 13.81; H76 14.38 3.07 16.27; H77 12.84 3.89 16.01; H78 12.89 2.15 16.26"}, {"state": "C₂H₆", "formula": "C₂H₆", "bonded_neighbours_Å": {"H1": "C2 1.09"}, "bader_charges_e": {"H1": -0.02, "C2": 0.06}}, {"state": "HCl", "formula": "HCl", "bonded_neighbours_Å": {"H1": "Cl2 1.28"}, "bader_charges_e": {"H1": 0.29, "Cl2": -0.29}}, {"state": "the surface without its Mn atom and 2 Cl", "formula": "Mn₂₃Cl₄₆", "bonded_neighbours_Å": {"Cl27": "Mn22 2.41, Mn23 2.41", "Cl58": "Mn21 2.30, Mn22 2.53", "Cl59": "Mn14 2.30, Mn23 2.53", "Mn22": "Cl27 2.41, Cl58 2.53, Cl52 2.53, Cl57 2.61, Cl48 2.61, Cl46 2.66", "Mn23": "Cl27 2.41, Cl59 2.53, Cl52 2.53, Cl44 2.61, Cl55 2.61, Cl50 2.66", "Mn21": "Cl58 2.30, Cl63 2.35, Cl57 2.43, Cl56 2.44", "Mn14": "Cl59 2.30, Cl60 2.35, Cl44 2.43, Cl45 2.44"}, "moments_muB": {"cell": 115.0, "sizes on the other Mn": "4.60 to 4.63"}, "gap_eV": {"r²SCAN+rVV10": 2.47, "HSE06-D3(BJ)": 4.17}, "dipole_e_Å": 0.17, "positions_Å": "Mn14 9.83 -2.12 13.86; Mn21 16.43 2.19 13.86; Mn22 15.44 -0.28 11.58; Mn23 12.49 -2.21 11.58; Cl27 13.07 0.13 11.41; Cl58 15.49 0.10 14.08; Cl59 12.12 -2.10 14.08"}, {"state": "MnCl(C₂H₅)", "formula": "MnC₂H₅Cl", "bonded_neighbours_Å": {"Mn1": "C3 2.03, Cl2 2.20"}, "bader_charges_e": {"Mn1": 1.18, "Cl2": -0.7, "C3": -0.4}, "moments_muB": {"molecule": 5.0, "Mn1": 4.84, "Cl2": 0.12}, "homo_lumo_gap_eV": {"r²SCAN+rVV10": 3.25, "HSE06-D3(BJ)": 3.96}, "positions_Å": "Mn1 8.11 7.54 10.33; Cl2 8.30 7.87 12.50; C3 7.96 7.33 8.31; C4 8.05 8.65 7.54; H5 7.01 6.83 8.09; H6 8.74 6.64 7.97; H7 7.25 9.35 7.82; H8 7.97 8.50 6.46; H9 9.00 9.17 7.71"}, {"state": "MnCl₂", "formula": "MnCl₂", "bonded_neighbours_Å": {"Mn1": "Cl2 2.16, Cl3 2.16"}, "bader_charges_e": {"Mn1": 1.31, "Cl3": -0.66}, "moments_muB": {"molecule": 5.0, "Mn1": 4.75, "Cl2": 0.13, "Cl3": 0.13}}]}, "run_times": ["r²SCAN+rVV10 relaxation in our DFT code, with the learned potential PET-MAD choosing the steps, 6 runs (69 to 78 atoms): 179 to 434 s each on 16 vCPUs (AMD EPYC).", "r²SCAN+rVV10 single point in our DFT code, with a search for lower electronic states, 6 runs (69 to 78 atoms): 123 to 553 s each on 16 vCPUs (AMD EPYC, AMD EPYC 9755, Intel Xeon, Intel Xeon Platinum 8124M).", "search for low forms with the learned potential PET-MAD and D3(BJ), 5 runs (69 to 78 atoms): 584 to 1,474 s each on 16 vCPUs (AMD EPYC, Intel Xeon).", "search for low forms with the learned potential PET-MAD and D3(BJ) (72 atoms): 858 s on 32 vCPUs (AMD EPYC).", "rev-vdW-DF2 single point in our DFT code, with a search for lower electronic states, 4 runs (69 to 78 atoms): 45 to 100 s each on 16 vCPUs (AMD EPYC, Intel Xeon 6975P-C).", "RPBE single point in our DFT code, with a search for lower electronic states, 4 runs (69 to 78 atoms): 33 to 188 s each on 16 vCPUs (AMD EPYC, Intel Xeon).", "HSE06-D3(BJ) single point in our DFT code, with a search for lower electronic states, 3 runs (69 to 72 atoms): 20 to 24 s each on one H200.", "ωB97M-V single point in our DFT code, with a search for lower electronic states, 2 runs (69 to 72 atoms): 53 to 66 s each on one H200.", "anneals by molecular dynamics, and relaxations with a learned potential, and not DFT, 3 runs (69 to 78 atoms): 101 to 120 s each on one shared H100.", "HSE06-D3(BJ) single point in our DFT code, with a search for lower electronic states (78 atoms): 1,001 s on 16 vCPUs (Intel Xeon).", "a run of our DFT code that needed more memory (78 atoms): 1,215 s on 16 vCPUs (Intel Xeon).", "ωB97M-V single point in our DFT code, with a search for lower electronic states, 2 runs (69 to 78 atoms): 54 to 72 s each on one H100.", "search for a molecule's low forms with the learned potential OrbMol-v2, 4 runs (2 to 9 atoms): 9 to 52 s each on 8 vCPUs (AMD EPYC, Intel Xeon).", "r²SCAN+rVV10 relaxation of a molecule in our DFT code, with the learned potential OrbMol-v2 choosing the steps, 4 runs (2 to 9 atoms): 13 to 75 s each on 16 vCPUs (AMD EPYC).", "r²SCAN+rVV10 single point of a molecule in our DFT code, with a search for lower electronic states, 3 runs (2 to 8 atoms): 37 to 61 s each on 8 vCPUs (AMD EPYC).", "rev-vdW-DF2 single point of a molecule in our DFT code, with a search for lower electronic states, 3 runs (2 to 8 atoms): 21 to 35 s each on 8 vCPUs (AMD EPYC).", "RPBE single point of a molecule in our DFT code, with a search for lower electronic states, 3 runs (2 to 8 atoms): 9 to 20 s each on 8 vCPUs (AMD EPYC).", "HSE06-D3(BJ) single point of a molecule in our DFT code, with a search for lower electronic states, 2 runs (2 to 8 atoms): 17 to 24 s each on 8 vCPUs (AMD EPYC).", "ωB97M-V single point of a molecule in our DFT code, with a search for lower electronic states, 2 runs (2 to 8 atoms): 60 to 65 s each on 8 vCPUs (AMD EPYC).", "r²SCAN+rVV10 single point of a molecule in our DFT code, with a search for lower electronic states (9 atoms): 157 s on 16 vCPUs (Intel Xeon).", "rev-vdW-DF2 single point of a molecule in our DFT code, with a search for lower electronic states (9 atoms): 49 s on 16 vCPUs (AMD EPYC 9755).", "RPBE single point of a molecule in our DFT code, with a search for lower electronic states (9 atoms): 25 s on 16 vCPUs (AMD EPYC 9755).", "HSE06-D3(BJ) single point of a molecule in our DFT code, with a search for lower electronic states (9 atoms): 78 s on 16 vCPUs (Intel Xeon 6975P-C).", "ωB97M-V single point of a molecule in our DFT code, with a search for lower electronic states (9 atoms): 239 s on 16 vCPUs (AMD EPYC 9755).", "HSE06-D3(BJ) single point of a molecule in our DFT code, with a search for lower electronic states (3 atoms): 15 s on one H200.", "ωB97M-V single point of a molecule in our DFT code, with a search for lower electronic states (3 atoms): 23 s on one H200.", "r²SCAN+rVV10 single point of the bulk crystal in our DFT code, with a search for lower electronic states (3 atoms): 7 s on 16 vCPUs (AMD EPYC).", "rev-vdW-DF2 single point of the bulk crystal in our DFT code, with a search for lower electronic states (3 atoms): 6 s on 16 vCPUs (AMD EPYC).", "RPBE single point of the bulk crystal in our DFT code, with a search for lower electronic states (3 atoms): 6 s on 16 vCPUs (AMD EPYC).", "HSE06-D3(BJ) single point of the bulk crystal in our DFT code, with a search for lower electronic states (3 atoms): 14 s on one H100.", "ωB97M-V single point of the bulk crystal in our DFT code, with a search for lower electronic states (3 atoms): 23 s on one H200."]}